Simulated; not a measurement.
{"formula": "PdPuI6", "space_group": "C2/m", "property": "altermagnetism and spin splitting", "method": {"name": "r²SCAN+rVV10", "program": "dft", "known_error": "Its classing of a given order agreed with a second analysis for all 137 antiferromagnets in our tests, so it is as sure as the calculated order and structure."}, "notes": ["The values leave out spin–orbit coupling.", "The remaining notes are on the crystal's structure and ground state.", "A partly filled 5f shell has several states in r²SCAN, and a calculation can end in one that is up to 0.1 eV per atom above the lowest, with another gap and another ranking of the magnetic orders.", "The moments on plutonium are the spins alone, without the orbital moment, which opposes the spin and is usually as large or larger. The real moments on plutonium, and their order, may be quite different, or they may vanish. With five 5f electrons plutonium's real moment is about 1 μB at most, and with six it is zero, so a larger spin here doesn't mean a larger real moment.", "r²SCAN puts the filled 5f levels of plutonium too high and the empty ones too low, so the real gap may be much wider than r²SCAN's, as it was by 1.5 to 2 eV in our tests of three dioxides.", "r²SCAN+rVV10 can choose the wrong magnetic order, or give one to a crystal that really has none."], "caution": "The crystal's structure or ground state is in some doubt; see the notes after the results.", "structure": {"cell": {"a": 7.485, "b": 11.98, "c": 7.524, "beta": 112.67}, "sites": [["Pd", "2a", 0, 0, 0], ["Pu", "2d", 0, 0.5, 0.5], ["I", "4i", 0.2712, 0, 0.7394], ["I", "8j", 0.2104, 0.1624, 0.2243]], "relaxed_in": "r²SCAN+rVV10", "starting_structure": "a guess, made by putting other elements into a known structure and scaling its cell"}, "values": {"is_altermagnet": false, "largest_spin_moment_within_a_sphere_μB": 4.49}, "ground_state": {"method": "r²SCAN+rVV10", "program": "dft", "energy_above_hull_meV_per_atom": 64, "magnetic_order": "antiferromagnetic"}, "notes_on_the_results": {"notes": ["In the calculated order, spins are parallel out to 7.48 Å, and opposed in all of the Pu–Pu pairs at 7.52 Å and in all at 8.32 Å. The real crystal's pattern can be another.", "It isn't an altermagnet, since a translation takes one spin's atoms to the other's, which makes the two spins' bands the same at every k-point. None of the orders that were searched is one.", "The remaining notes are on the crystal's structure and ground state.", "The crystal's relaxation moved far from the starting structure.", "Started from a learned potential's guess instead, DFT relaxes the crystal into another form, with space group C2/m and 39.11 Å³ per atom, which is 5 meV per atom lower.", "The ground state's band edges weren't searched for again with spin–orbit coupling, so its gap with that may be too wide."]}}